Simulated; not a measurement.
{"formula": "Ta2O5", "space_group": "C2/c", "property": "a dopant's or impurity's charge states, levels and formation energy", "of": {"defect": "Mg on Ta's site"}, "series": ["Guests on Ta's site in Ta2O5 (C2/c)", "Mg on Ta's site in different crystals"], "results": {"r²SCAN": {"method": {"name": "r²SCAN supercell at one k-point, searched from several starting structures in PBEsol, corrected for its size, and set against HSE06's band edges, with the energies of the states that are stable or nearly so from a larger supercell of 168 atoms", "program": "VASP 6.6.1 for the supercells and the alignment of the band edges, and our DFT code for the host's permittivities, gap in HSE06 and competing phases, with our own scripts for the search, the relaxations and the size correction", "known_error": "As it's run here, against 16 measured levels of s and p elements on a site (12 in Si or Ge), this method was 0.09 eV off on average, or 7% of the gap (34% at worst), where guessing mid-gap is 31% off. That passed our mark. It gave no value for 2 more. The tests of the method as it's run here weren't blind: the calculation, and our rules for which values count, were refined after results on those cases had been seen, though nothing was fitted to them. Localised holes have come out as much as 0.8 eV too deep, which for Zn in Ga₂O₃ was 108% of the measured depth. Formation energies were checked only for 8 interstitial 3d metals in Si, and were 0.43 eV (16%) from measured ones on average, and mostly too low.", "formation_energies": "They are VASP's, all raised by 0.13 eV, which is our DFT code's difference from it on single points at a charge of −3, each with its own elements. That is because VASP's PAW files here are lighter."}, "values": {"host_band_gap_in_HSE06_eV": 4.74, "stable_charges": null, "transition_levels": [{"charges": "+1/0", "above_valence_band_eV": 1.27, "below_conduction_band_eV": 3.47}, {"charges": "0/-1", "above_valence_band_eV": null, "below_conduction_band_eV": null}, {"charges": "-1/-2", "above_valence_band_eV": null, "below_conduction_band_eV": null}, {"charges": "-2/-3", "rests_on": "the carrier's orbital in the distorted cell without it, which avoids self-interaction", "above_valence_band_eV": 1.46, "below_conduction_band_eV": 3.28, "kind": "hole localised at the defect"}], "formation_energy_with_fermi_level_at_valence_band_top_eV": {"+1": 3.79, "0": 5.07, "-1": null, "-2": 7.87, "-3": 9.33}, "formation_energy_with_fermi_level_in_mid_gap_eV": 2.22, "growth_for_these_energies": {"favours_the_defect": "most", "chemical_potentials_from_elements_at_0_K_eV": {"Mg": -5.48, "Ta": -8.07}, "in_equilibrium_with": ["O₂ gas at 1000 K and 1 bar", "solid MgTa₂O₆ from the Materials Project"]}, "unpaired_electrons": {"+1": 0, "0": 1, "-1": 0, "-2": 1, "-3": 0}}, "bader_charges": {"method": "Bader's partition of r²SCAN's density in our DFT code, on VASP's structures and spins, in units of e. They are usually much smaller than formal charges.", "by_the_cell's_charge": {"+1": {"guest": 1.78, "atom_that_it_replaces": 3.05, "nearest_neighbours": [{"element": "O", "count": 6, "mean_charge": -0.98, "in_the_perfect_crystal": -1.23}]}, "0": {"guest": 1.77, "atom_that_it_replaces": 3.05, "nearest_neighbours": [{"element": "O", "count": 6, "mean_charge": -0.99, "in_the_perfect_crystal": -1.23}]}, "−3": {"guest": 1.77, "atom_that_it_replaces": 3.05, "nearest_neighbours": [{"element": "O", "count": 6, "mean_charge": -1.24, "in_the_perfect_crystal": -1.23}]}}}, "second_code": {"method": "Our DFT code repeated the stable states in r²SCAN as single points on VASP's structures and spins, with its own PAW files and its own energies of the elements. It then searched each for a lower electronic state, with the spin free and the atoms held. The structures, the band edges, any change in a larger supercell and any hydrogen-like estimate are taken from the first calculation, so those aren't checked. For a localised carrier only the closed shell at its structure was repeated, since its energy is taken from that.", "levels_above_valence_band": {"(+1/0)": {"VASP_eV": 1.27, "dft_eV": 1.26, "difference_as_percent_of_the_gap": -0.1}, "(−2/−3)": {"VASP_eV": 1.46, "dft_eV": 1.45, "difference_as_percent_of_the_gap": -0.3}}, "formation_energy_from_the_elements_in_mid_gap": {"VASP_eV": 4.68, "dft_eV": 4.81, "difference_as_percent": 2.8}, "search_by_charge": {"+1": "It found no state more than 0.05 eV lower.", "0": "It found no state more than 0.05 eV lower.", "−3": "It found no state more than 0.05 eV lower."}}, "g0w0": {"method": "Our DFT code ran G₀W₀ from r²SCAN, without spin–orbit coupling, on the host's own cell, with a k-mesh of 3×3×3, and on the defect's closed shells, with the supercell's 70 sites and one k-point. A closed shell's quasiparticle gives the level with the atoms held, and our own code corrects that for the cell's size, taking its charge as a point. VASP's energy of the relaxation that follows is added where an electron leaves, and subtracted where one arrives. A level that takes several electrons at once is the mean of its steps. These levels weren't converged in the cell's size or checked against measurements, and a d or f level can depend strongly on the functional from which G₀W₀ starts.", "host's_gap_eV": 4.9, "levels": {"(+1/0)": {"r²SCAN's_level_as_percent_of_HSE06's_gap": 27, "G₀W₀'s_level_above_its_valence_band_eV": 1.63, "as_percent_of_its_gap": 33, "steps": [{"from_charge": 1, "to_charge": 0, "G₀W₀'s_level_with_the_atoms_held_eV": 4.84, "r²SCAN's_relaxation_energy_eV": 3.18, "change_in_a_larger_supercell_eV": -0.03}]}}}}, "HSE06": {"method": {"name": "HSE06 supercell at one k-point, with the atoms relaxed from where r²SCAN left them after a search in PBEsol, and from its own state with a further hole, and corrected for its size, with r²SCAN's changes of energy in a larger supercell of 168 atoms", "program": "Our DFT code, after the semilocal runs in VASP 6.6.1, with our own scripts for the search, the relaxations and the size correction", "known_error": "As it's run here, against 18 measured levels of s and p elements on a site (13 in Si or Ge), this method was 0.08 eV off on average, or 9% of the gap (36% at worst), and mostly too high, where guessing mid-gap is 32% off. That passed our mark. The tests of the method as it's run here weren't blind: the calculation, and our rules for which values count, were refined after results on those cases had been seen, though nothing was fitted to them. It usually binds a localised hole less deeply than the study in r²SCAN does."}, "values": {"host_band_gap_eV": 4.75, "stable_charges": null, "transition_levels": [{"charges": "+1/0", "above_valence_band_eV": 1.37, "below_conduction_band_eV": 3.38}, {"charges": "0/-3", "above_valence_band_eV": null, "below_conduction_band_eV": null}]}}, "DD-RSH-CAM": {"method": {"name": "DD-RSH-CAM supercell at one k-point, with the atoms relaxed from where r²SCAN left them after a search in PBEsol, and from its own state with a further hole, and corrected for its size, with r²SCAN's changes of energy in a larger supercell of 168 atoms", "program": "Our DFT code, after the semilocal runs in VASP 6.6.1, with our own scripts for the search, the relaxations and the size correction", "known_error": "As it's run here, against 16 measured levels of s and p elements on a site (13 in Si or Ge), this method was 0.10 eV off on average, or 10% of the gap (42% at worst), and mostly too high, where guessing mid-gap is 31% off. That passed our mark. It gave no value for 2 more. The tests of the method as it's run here weren't blind: the calculation, and our rules for which values count, were refined after results on those cases had been seen, though nothing was fitted to them. Localised holes have come out over 1 eV too deep, which for Li in MgO is over 150% of the measured depth."}, "values": {"host_band_gap_eV": 5.64, "stable_charges": null, "transition_levels": [{"charges": "+1/0", "above_valence_band_eV": 1.83, "below_conduction_band_eV": 3.81}, {"charges": "0/-2", "above_valence_band_eV": null, "below_conduction_band_eV": null}, {"charges": "-2/-3", "above_valence_band_eV": 2.41, "below_conduction_band_eV": 3.23}]}}}, "agreement": "This defect has no settled list of stable charges in r²SCAN, HSE06 or DD-RSH-CAM, so the functionals aren't compared on those, or on whether it has donor or acceptor levels. Of the levels that can be compared, (−2/−3) differs most: r²SCAN and DD-RSH-CAM put it 31% and 43% of the way up their gaps, and differ by 12% of the gap. Levels that aren't settled in r²SCAN, HSE06 and DD-RSH-CAM are left out of this comparison, and may differ more. These results aren't independent: the hybrids start from r²SCAN's structures and spins, from each other's, or from their own with a further hole, and try no other charge, and r²SCAN takes HSE06's band edges.", "formation_energy_from_the_elements_in_mid_gap": {"about": "The guest comes from its element at 0 K, and any atom that it replaces returns to its own, so no compound limits their chemical potentials. The Fermi level is in the middle of HSE06's gap, and each method has its own lowest charge there. The elements have r²SCAN's structures and magnetic orders in each method, but for weak moments and moves worth under 0.05 eV, and any change that r²SCAN found in a larger supercell is added in each, unless the notes on HSE06 say otherwise. Unless it's noted otherwise, the r²SCAN and rev-vdW-DF2 values are VASP's, shifted by our DFT code's difference from it on single points in r²SCAN. The HSE06 value comes from the same code and supercells as its levels, with no dispersion forces. The rev-vdW-DF2 value comes from single points in VASP on r²SCAN's structures and spins, at each charge within 0.5 eV of the lowest in r²SCAN. HSE06's and rev-vdW-DF2's formation energies haven't been checked against measurements.", "r²SCAN": {"program": "VASP, shifted towards our DFT code", "charge": -3, "energy_eV": 4.81}, "HSE06": {"no_value": "It isn't settled in this method."}, "rev-vdW-DF2": {"program": "VASP, shifted towards our DFT code", "charge": -3, "energy_eV": 4.45}, "agreement": {"on_the_sign": "they agree", "spread_eV": 0.36, "spread_as_percent_of_the_mean_size": 8}}, "explaining_quantities": {"about": "These are for the first supercell, and the charges that came out stable, except those whose energy is only an estimate. Each functional relaxes from the last one's structure, and stops once it's predicted to gain under 8 meV more (16 in r²SCAN, after its first step), so distances may be a few hundredths of an Å off its own minimum, or still the last one's. One k-point can split bonds that should be equal, by as much as 6% for a soft centre in a narrow gap, and so a splitting of that size doesn't show a real distortion. A guest's move off its site may be false too. Orbitals are Kohn–Sham ones at the supercell's one k-point, which misses the band edges, and count from that functional's own valence-band top with no correction for the cell's charge, so they aren't transition levels. The nearest atoms needn't all be bonded.", "host_band_edges_on_r²SCAN's_structure_with_the_mean_potentials_aligned": {"r²SCAN": {"valence_band_top_eV": 0.0, "conduction_band_bottom_eV": 3.63}, "HSE06": {"valence_band_top_eV": -0.72, "conduction_band_bottom_eV": 4.02}}, "host_static_permittivity_in_r²SCAN_principal_values": [20.1, 29.1, 47.3], "r²SCAN": {"moments_and_shares": "within VASP's atomic spheres", "nearest_atoms_of_the_replaced_atom_Å": {"O": [1.84, 1.91, 1.99, 1.99, 2.13, 2.16]}, "by_charge": {"+1": {"is_settled": false, "nearest_atoms_Å": {"O": [2.0, 2.02, 2.03, 2.09, 2.1, 2.39]}, "guest_off_its_site_Å": 0.29, "largest_move_of_a_host_atom_Å": 1.79, "the_cell's_moment_μB": 0, "highest_filled_orbital": {"eV": -0.07, "percent_on_the_guest": 0}, "lowest_empty_orbital": {"eV": 3.46, "percent_on_the_guest": 0}}, "0": {"is_settled": false, "nearest_atoms_Å": {"O": [1.99, 2.01, 2.01, 2.04, 2.04, 2.1]}, "guest_off_its_site_Å": 0.37, "largest_move_of_a_host_atom_Å": 1.35, "the_cell's_moment_μB": 1, "moment_on_the_guest_μB": 0.0, "highest_filled_orbital": {"eV": 0.25, "percent_on_the_guest": 1}, "lowest_empty_orbital": {"eV": 1.92, "percent_on_the_guest": 0}}, "-2": {"is_settled": false, "nearest_atoms_Å": {"O": [2.0, 2.0, 2.02, 2.1, 2.12, 2.18]}, "guest_off_its_site_Å": 0.11, "largest_move_of_a_host_atom_Å": 0.13, "percent_of_the_trapped_carrier_on_the_guest": 0}, "-3": {"is_settled": false, "nearest_atoms_Å": {"O": [1.96, 2.0, 2.02, 2.09, 2.16, 2.2]}, "guest_off_its_site_Å": 0.07, "largest_move_of_a_host_atom_Å": 0.2, "the_cell's_moment_μB": 0, "highest_filled_orbital": {"eV": -0.02, "percent_on_the_guest": 0}, "lowest_empty_orbital": {"eV": 3.73, "percent_on_the_guest": 0}}}}, "HSE06": {"moments_and_shares": "Hirshfeld's and Voronoi's, in our DFT code", "nearest_atoms_of_the_replaced_atom_Å": {"O": [1.83, 1.91, 1.98, 1.99, 2.12, 2.15]}, "by_charge": {"+1": {"is_settled": false, "nearest_atoms_Å": {"O": [2.0, 2.01, 2.05, 2.11, 2.12, 2.41]}, "guest_off_its_site_Å": 0.31, "largest_move_of_a_host_atom_Å": 1.83, "the_cell's_moment_μB": 0, "highest_filled_orbital": {"eV": 0.0, "percent_on_the_guest": 1}, "lowest_empty_orbital": {"eV": 4.87, "percent_on_the_guest": 0}}, "0": {"is_settled": false, "nearest_atoms_Å": {"O": [2.0, 2.02, 2.03, 2.03, 2.05, 2.12]}, "guest_off_its_site_Å": 0.38, "largest_move_of_a_host_atom_Å": 1.36, "the_cell's_moment_μB": 1, "moment_on_the_guest_μB": 0.01, "highest_filled_orbital": {"eV": 0.21, "percent_on_the_guest": 2}, "lowest_empty_orbital": {"eV": 3.56, "percent_on_the_guest": 1}}, "-3": {"is_settled": false, "nearest_atoms_Å": {"O": [1.96, 2.0, 2.03, 2.11, 2.16, 2.21]}, "guest_off_its_site_Å": 0.07, "largest_move_of_a_host_atom_Å": 0.2, "the_cell's_moment_μB": 0, "highest_filled_orbital": {"eV": -0.02, "percent_on_the_guest": 0}, "lowest_empty_orbital": {"eV": 4.87, "percent_on_the_guest": 0}}}}, "DD-RSH-CAM": {"moments_and_shares": "Hirshfeld's and Voronoi's, in our DFT code", "nearest_atoms_of_the_replaced_atom_Å": {"O": [1.82, 1.9, 1.98, 1.99, 2.12, 2.14]}, "by_charge": {"+1": {"is_settled": false, "nearest_atoms_Å": {"O": [1.99, 2.0, 2.05, 2.11, 2.13, 2.42]}, "guest_off_its_site_Å": 0.32, "largest_move_of_a_host_atom_Å": 1.87, "the_cell's_moment_μB": 0, "highest_filled_orbital": {"eV": -0.03, "percent_on_the_guest": 1}, "lowest_empty_orbital": {"eV": 5.78, "percent_on_the_guest": 0}}, "0": {"is_settled": false, "nearest_atoms_Å": {"O": [1.98, 2.02, 2.02, 2.03, 2.06, 2.12]}, "guest_off_its_site_Å": 0.39, "largest_move_of_a_host_atom_Å": 1.39, "the_cell's_moment_μB": 1, "moment_on_the_guest_μB": 0.01, "highest_filled_orbital": {"eV": 0.09, "percent_on_the_guest": 2}, "lowest_empty_orbital": {"eV": 4.99, "percent_on_the_guest": 1}}, "-2": {"is_settled": false, "nearest_atoms_Å": {"O": [1.99, 2.01, 2.01, 2.1, 2.12, 2.2]}, "guest_off_its_site_Å": 0.15, "largest_move_of_a_host_atom_Å": 0.15, "the_cell's_moment_μB": 1, "moment_on_the_guest_μB": 0.01, "highest_filled_orbital": {"eV": -0.11, "percent_on_the_guest": 0}, "lowest_empty_orbital": {"eV": 4.55, "percent_on_the_guest": 1}}, "-3": {"is_settled": false, "nearest_atoms_Å": {"O": [1.96, 2.0, 2.02, 2.13, 2.16, 2.23]}, "guest_off_its_site_Å": 0.07, "largest_move_of_a_host_atom_Å": 0.21, "the_cell's_moment_μB": 0, "highest_filled_orbital": {"eV": -0.06, "percent_on_the_guest": 0}, "lowest_empty_orbital": {"eV": 5.77, "percent_on_the_guest": 0}}}}}, "structure": {"host": {"relaxed_in": "r²SCAN", "relaxed_by": "our DFT code", "cell": {"a": 12.823, "b": 4.867, "c": 5.535, "beta": 103.8}, "sites": [["Ta", "8f", 0.1403, 0.2463, 0.2657], ["O", "4e", 0, 0.1033, 0.25], ["O", "8f", 0.1103, 0.4453, 0.9752], ["O", "8f", 0.2049, 0.0705, 0.6276]], "starting_structure": "a calculated one from the Open Quantum Materials Database"}, "defect_in_r²SCAN": {"supercell_vectors_Å": [[6.411, -7.301, 0.028], [-7.755, -2.434, 5.341], [-5.068, -7.301, -5.397]], "the_16_nearest_atoms_from_the_guest_by_charge_Å": {"+1, not settled": [["O", -0.85, 1.61, 0.83], ["O", 0.22, -0.75, 1.86], ["O", 0.95, -1.48, -1.01], ["O", -1.89, -0.63, -0.63], ["O", 1.76, 1.06, 0.46], ["O", -1.35, -0.24, -1.96], ["Ta", 2.03, 0.15, 2.34], ["O", 2.73, -1.35, 1.25], ["O", -1.26, -1.42, -2.81], ["O", -0.81, -3.18, 0.85], ["Ta", -0.82, -2.24, 2.47], ["Ta", 2.66, -2.25, -0.34], ["Ta", -0.82, 2.45, 2.39], ["O", 2.21, 1.63, -2.26], ["O", 0.8, 3.36, -0.96], ["O", 1.01, 1.71, 3.07]], "0, not settled": [["O", 0.14, -0.77, 1.83], ["O", 1.7, 0.99, 0.4], ["O", -0.89, 1.61, 0.82], ["O", 0.85, -1.51, -1.06], ["O", -1.27, 0.25, -1.58], ["O", -1.97, -0.41, -0.6], ["Ta", 1.96, 0.12, 2.3], ["O", 2.62, -1.38, 1.18], ["O", -0.91, -3.18, 0.83], ["Ta", -0.91, -2.25, 2.46], ["Ta", 2.57, -2.3, -0.43], ["O", 2.11, 1.61, -2.32], ["Ta", -0.86, 2.5, 2.35], ["O", 0.71, 3.32, -1.01], ["O", 0.96, 1.7, 3.03], ["Ta", 2.6, 2.5, -0.38]], "-2, not settled": [["O", -1.85, -0.74, -0.17], ["O", 0.02, 0.96, -1.76], ["O", -0.73, 1.59, 1.0], ["O", 1.06, -1.57, -0.9], ["O", 0.33, -0.82, 1.92], ["O", 1.88, 0.96, 0.54], ["Ta", 2.11, 0.07, 2.4], ["O", 2.83, -1.44, 1.32], ["Ta", -3.48, -0.03, -0.28], ["O", -1.15, -1.64, -2.89], ["Ta", -0.68, -2.33, 2.57], ["O", -0.7, -3.32, 1.02], ["O", -2.91, 1.54, -1.39], ["Ta", -0.7, 2.49, 2.52], ["Ta", 0.62, -2.3, -2.72], ["O", 0.99, 3.38, -0.83]], "-3, not settled": [["O", -0.03, 0.95, -1.72], ["O", -1.84, -0.77, -0.13], ["O", -0.71, 1.57, 1.06], ["O", 1.07, -1.59, -0.84], ["O", 0.34, -0.83, 1.97], ["O", 1.9, 0.95, 0.58], ["Ta", 2.11, 0.07, 2.44], ["Ta", -3.45, -0.04, -0.25], ["O", 2.85, -1.45, 1.37], ["O", -1.13, -1.66, -2.85], ["O", -2.9, 1.53, -1.35], ["O", -0.7, -3.34, 1.07], ["Ta", -0.67, -2.35, 2.61], ["Ta", 0.57, 2.35, -2.64], ["O", 1.0, 3.35, -0.79], ["Ta", 0.64, -2.34, -2.65]]}}}, "notes": {"on all the methods": ["Charges from +1 to −3 were calculated, in a supercell of 70 atoms whose images lie 9.7 Å apart. There, at one mean-value k-point, away from Γ, VASP relaxed 115 defect structures with PBEsol, and then, with r²SCAN, the best at each charge that the defect held. A relaxation stops, often at its first step in the second functional, once it is predicted to gain under 4 meV more in the first or 8 meV in the second (16 after its first step), and that gain is counted. One that runs out of steps may have up to 50 meV left. The size correction (after Kumagai and Oba) uses a static permittivity of 20 to 47 by axis. Of the structures in PBEsol, 52 began from random distortions, at charges of +1, 0, −1, −2 and −3, and twelve of these came to no usable end. Where PBEsol left other forms near the best there, the lowest few were relaxed in r²SCAN too. Last, two in PBEsol began from the best structure of a nearby charge. That stage, with its finds carried to nearby charges, lowered the first supercell's own state by 0.11 eV at −2.", "This Mg has no valence electron left to give once the defect's charge is −3, so at +1 the further holes are on the host's atoms.", "Only the nearest neighbours are listed, so longer bonds may be left out.", "Every value leaves out spin–orbit coupling, which in r²SCAN narrows the host's gap by 0.03 eV (1%).", "The host was relaxed with its symmetry kept. On a coarser k-mesh that both codes took, VASP's gap with the supercell's PAW files differs from our DFT code's in HSE06 by −0.093 eV (−2.0%), and in DD-RSH-CAM by −0.162 eV (−2.9%). The conduction-band bottom is set by our DFT code's gap, so depths below it from VASP's cells would change by as much against VASP's own.", "DD-RSH-CAM's share of exact exchange comes from the electronic permittivity in r²SCAN, and wasn't made self-consistent. Fitted to the screening in the random-phase approximation on r²SCAN's bands, its inverse range is 1.43 Å⁻¹.", "The search can still miss a lower structure. In 91 settled defects of a random sample, twelve further random starting structures at each charge that they held lowered the least energy at some Fermi level by over 0.1 eV in 11, in r²SCAN's first supercell. The median of those falls was 0.4 eV (17% of the gap), and the largest 1.9 eV. Counting unstable charges too, 27 of 424 states fell by over 0.1 eV. This record's values include no such further random structures.", "At a charge of −2, the stage with random starts replaced the search's earlier state, for a gain of under 0.5 eV. That earlier state didn't go on to any larger supercell or hybrid, where it could be the lower. ", "To scale any error here, 0.1 eV is 2.1% of this crystal's gap in HSE06. The tests and other runs of ours that the methods' notes cite mostly used earlier builds of the programs."], "on r²SCAN": ["Aligned by the mean electrostatic potential, HSE06's valence-band top lies 0.72 eV below r²SCAN's, and its conduction-band bottom 0.39 eV above r²SCAN's, whose gap is 3.63 eV with the supercell's settings. Unless it is said below, a deep level stays put while those edges move, so its depth changes by that edge's shift.", "With r²SCAN, VASP also relaxed the states that are stable or nearly so in a larger supercell, of 168 atoms whose images lie 12.8 Å apart, and corrected them likewise. That changed their energies by +0.05 eV at +1, +0.02 eV at 0, +0.04 eV at −1, +0.13 eV at −2, +0.10 eV at −2 with the hole trapped and +0.21 eV at −3. The results include those changes, while the structures and the relaxation that follows a capture are the first cell's. Any other charge takes the change of the nearest one that was repeated without a trapped carrier. Counting from the valence-band top, the first cell alone gave (+1/0) at 1.30 eV; (0/−3) at 1.36 eV. Not all of that is settled. A still larger cell might move (−2/−3) and the formation energy by up to as much again, either way.", "At the level (−2/−3) the hole is localised on a single O (one with 1 Mg and 1 Ta neighbours). Its energy is taken from the orbital that it empties, in the distorted cell with that orbital filled, since r²SCAN would spread it out, and moves with the valence-band top from r²SCAN to HSE06.", "At a charge of −3, it has 6 O at 1.96 to 2.20 Å, where Ta had 6 O at 1.84 to 2.15 Å. At a charge of 0, with one unpaired electron and 91% of the atoms' spin on two O, it has 6 O at 1.99 to 2.10 Å, where Ta had 6 O at 1.84 to 2.15 Å, and lies 0.4 Å off the site, and one O atom has moved 1.3 Å off its site, and two O have formed a bond of 1.37 Å. At a charge of +1, it has 6 O at 2.00 to 2.39 Å, where Ta had 6 O at 1.84 to 2.15 Å, and lies 0.3 Å off the site, and one O atom has moved 1.8 Å off its site, and two O have formed a bond of 1.45 Å. At a charge of −2 the defect has the localised hole. 74% of its orbital is on one O, with 8% on another O nearby. The first O's bond to Ta, of 1.78 Å, lengthens by 0.21 Å, and its bond to Mg, of 1.96 Å, lengthens by 0.04 Å.", "At a charge of −1 it or the atoms near it can rearrange, but the best such structure that was found misses being stable by 0.33 eV where it comes nearest: it has 6 O at 1.93 to 2.22 Å, where Ta had 6 O at 1.84 to 2.15 Å, and one O atom has moved 0.7 Å off its site, and two O have formed a bond of 1.51 Å.", "The following capture's numbers are only for information, and aren't settled, since the energy of one of its two charges isn't. At a charge of 0 the defect can capture an electron from the conduction-band bottom, which frees 3.01 eV. The atoms then move, by 12.3 amu^½ Å in mass-weighted distance, and give 1.96 eV to phonons, so the emission peaks at 1.05 eV. Of that relaxation, 0.34 eV is the correction for the cell's size, mostly for the ions' polarisation beyond it. The motion and its forces are only those within the cell. Any error in HSE06's gap passes into these energies. So this capture's relaxation probably includes a step from one well to another, which one pair of parabolas doesn't describe, and no phonon energy, Huang–Rhys factor, barrier or width is given. This capture is at the level (0/−1), 1.73 eV above the valence-band top and 3.01 eV below the conduction-band bottom. That isn't among the levels above, since the state at a charge of −1 misses being stable by 0.33 eV where it comes nearest. In that state, it has 6 O at 1.93 to 2.22 Å, where Ta had 6 O at 1.84 to 2.15 Å, and one O atom has moved 0.7 Å off its site, and two O have formed a bond of 1.51 Å.", "The closed shell at a charge of −1 came out unstable beside a stable open one, from whose structure it may not have been started. So a lower form or spin of it may have been missed, and its energy and levels aren't settled. By this method a hole also traps itself in the perfect crystal, by 0.50 eV, so no more than the rest of its depth binds it to the defect.", "These numbers aren't settled, and are only for information. The charges that came out stable are +1, 0, −2 and −3. With the Fermi level at the valence-band top, the formation energy came out at 6.80 eV at a charge of −1. Counted from the valence-band top, the runs put the level (0/−2) at 1.40 eV.", "O₂ is taken as no richer than at 1000 K and 1 bar, and all else is at 0 K. With the Fermi level less than 1.63 eV below the conduction-band bottom its energy is below zero, so it would form until it had pushed the Fermi level back.", "In such a compound of Ta, HSE06's gap may be too wide as well as too narrow, and the levels' depths err with it. The edges' error also passes into the formation energies of charged states, and of those with a shallow or localised carrier.", "The chemical potentials rest on energies at 0 K in r²SCAN, by our DFT code, of the elements, the host and any competing phases, each relaxed within its symmetry and searched for lower magnetic states in small cells. Those phases were picked from lists of known and predicted crystals by earlier calculations and learned potentials' estimates, so one may have been missed. Unmeasured cells that seem to be only the host with a little of the guest weren't counted.", "Between the charges +1 and 0 this Mg's Bader charge changes by only 0.01 e, so the carriers that make that difference probably lie mostly on the host's atoms.", "Between the charges 0 and −3 this Mg's Bader charge changes by only 0.01 e, so the carriers that make that difference probably lie mostly on the host's atoms."], "on HSE06": ["Our DFT code then relaxed the perfect cell and seven of the defect's structures in HSE06, on the same lattice. The perfect cell's atoms moved by up to 0.04 Å, which gained 0.10 eV, and the defect's structures were given the same moves beforehand. The valence-band top and the gap of 4.75 eV are HSE06's by our DFT code for the crystal's own cell, whose atoms were relaxed likewise, but on a k-mesh and with its symmetry kept. That widened the gap by 0.01 eV.", "The study in r²SCAN has these doubts. The closed shell at a charge of −1 came out unstable beside a stable open one, from whose structure it may not have been started. So a lower form or spin of it may have been missed, and its energy and levels aren't settled. By this method a hole also traps itself in the perfect crystal, by 0.50 eV, so no more than the rest of its depth binds it to the defect. But for a further hole, the hybrid started only from its structures, so a level beside a charge of −1 isn't settled here either.", "At each structure's end our DFT code searched for a lower electronic state, with the net spin free. The atoms were held in that search, so it can miss a state that is lower only once they have moved. For the states that count it found none more than 0.03 eV lower.", "At a charge of +1 the defect was also relaxed from this hybrid's state at a charge of 0, with a further hole put on another O nearby, which gave no clearly lower state with that hole trapped.", "With r²SCAN, VASP also relaxed the states that are stable or nearly so in a larger supercell, of 168 atoms whose images lie 12.8 Å apart, and corrected them likewise. That changed their energies by +0.05 eV at +1, +0.02 eV at 0, +0.04 eV at −1, +0.10 eV at −2 and +0.21 eV at −3. HSE06 wasn't run in that cell, and its energies at those charges are given the same changes. A still larger cell might move a level by up to as much again, either way. Any other charge takes the change of the nearest one that was repeated without a trapped carrier. Where its own hole is spread and not trapped, that state takes the change of the one without it.", "As the Fermi level rises through the gap, the defect's charge seems to go from +1 to 0, then −3. (+1/0) lies 1.37 eV above the valence-band top and 3.38 eV below the conduction-band bottom. (0/−3) isn't settled, and came out 1.58 eV above the valence-band top and 3.17 eV below the conduction-band bottom. It takes more than one electron at once (negative U), and there the charge −1 lies 0.31 eV higher and −2 lies 0.06 eV higher.", "Counting from the valence-band top, the study from r²SCAN's energies, in HSE06's gap of 4.74 eV on r²SCAN's structure, has (+1/0) at 1.27 eV; (0/−2) at 1.40 eV; (−2/−3) at 1.46 eV. That study's energy at a charge of −2 isn't plain r²SCAN's, whose self-interaction tends to spread a carrier. The trapped hole's energy is taken from its orbital, as calculated in the same structure without that carrier. Not all of that study's levels are settled.", "At a charge of −3, it has 6 O at 1.96 to 2.21 Å, where Ta had 6 O at 1.83 to 2.15 Å. At a charge of 0, with one unpaired electron and 92% of the atoms' spin on two O, it has 6 O at 2.00 to 2.12 Å, where Ta had 6 O at 1.83 to 2.15 Å, and lies 0.4 Å off the site, and one O atom has moved 1.4 Å off its site, and two O have formed a bond of 1.33 Å. At a charge of +1, it has 6 O at 2.00 to 2.41 Å, where Ta had 6 O at 1.83 to 2.15 Å, and lies 0.3 Å off the site, and one O atom has moved 1.8 Å off its site, and two O have formed a bond of 1.41 Å.", "At a charge of −1 it can rearrange, but the best such structure that was found misses being stable by 0.31 eV where it comes nearest: it has 6 O at 1.94 to 2.22 Å, where Ta had 6 O at 1.83 to 2.15 Å, and one O atom has moved 0.7 Å off its site, and two O have formed a bond of 1.46 Å.", "The defect's own relaxation in HSE06 gained 0.14 eV at +1, 0.04 eV at 0, 0.04 eV at −1, 0.04 eV at −2 and 0.02 eV at −3. With self-interaction taken out, the study in r²SCAN traps a hole 1.46 eV from the valence-band top, at a charge of −2. Methods can differ by half an eV or more on such a carrier, even on one structure.", "The following capture's numbers are only for information, and aren't settled, since one of its two states isn't counted as stable. At a charge of 0 the defect can capture an electron from the conduction-band bottom, which frees 2.86 eV. The atoms then move, by 12.7 amu^½ Å in mass-weighted distance, and give 2.16 eV to phonons, so the emission peaks at 0.69 eV. Of that relaxation, 0.36 eV is the correction for the cell's size, mostly for the ions' polarisation beyond it. The motion and its forces are only those within the cell. Any error in HSE06's gap passes into these energies. So this capture's relaxation probably includes a step from one well to another, which one pair of parabolas doesn't describe, and no phonon energy, Huang–Rhys factor, barrier or width is given. This capture is at the level (0/−1), 1.89 eV above the valence-band top and 2.86 eV below the conduction-band bottom. That isn't among the levels above, since the state at a charge of −1 misses being stable by 0.31 eV where it comes nearest. In that state, it has 6 O at 1.94 to 2.22 Å, where Ta had 6 O at 1.83 to 2.15 Å, and one O atom has moved 0.7 Å off its site, and two O have formed a bond of 1.46 Å.", "In such a compound of Ta, HSE06's gap may be too wide as well as too narrow, and the levels' depths err with it.", "The search can miss holes that are trapped on separate anions, and the hybrid was given a further start for them only where its notes say so, on one choice of atoms. So a state with several holes may lie lower than any here, by some tenths of an eV or more, which would move or add levels on the valence band's side."], "on DD-RSH-CAM": ["Our DFT code then relaxed the perfect cell and seven of the defect's structures in DD-RSH-CAM, on the same lattice. The perfect cell's atoms moved by up to 0.07 Å, which gained 0.39 eV, and the defect's structures were given the same moves beforehand. The valence-band top and the gap of 5.64 eV are DD-RSH-CAM's by our DFT code for the crystal's own cell, whose atoms were relaxed likewise, but on a k-mesh and with its symmetry kept. That widened the gap by 0.02 eV. DD-RSH-CAM's share of exact exchange falls from 100% at short range to 19% at long range, which is the inverse of the crystal's electronic permittivity, and is half way between at 0.3 Å. Where a band edge is made of d levels whose shell isn't full, DD-RSH-CAM's gap can be far too wide: by 1 to 3 eV in the monoxides from MnO to NiO (Liu et al., 2020, J. Phys.: Condens. Matter 32, 015502). In our tests it is 0.7 eV too wide in TiO₂, whose shell is empty, and in LiCoO₂, whose cobalt has no moment, it is 6.5 eV where HSE06 gives 4.2.", "The study in r²SCAN has these doubts. The closed shell at a charge of −1 came out unstable beside a stable open one, from whose structure it may not have been started. So a lower form or spin of it may have been missed, and its energy and levels aren't settled. By this method a hole also traps itself in the perfect crystal, by 0.50 eV, so no more than the rest of its depth binds it to the defect. But for a further hole, the hybrid started only from its structures, so a level beside a charge of −1 isn't settled here either.", "At each structure's end our DFT code searched for a lower electronic state, with the net spin free. The atoms were held in that search, so it can miss a state that is lower only once they have moved. For the states that count it found none more than 0.03 eV lower.", "At a charge of +1 the defect was also relaxed from this hybrid's state at a charge of 0, with a further hole put on another O nearby, which gave no clearly lower state with that hole trapped.", "With r²SCAN, VASP also relaxed the states that are stable or nearly so in a larger supercell, of 168 atoms whose images lie 12.8 Å apart, and corrected them likewise. That changed their energies by +0.05 eV at +1, +0.02 eV at 0, +0.04 eV at −1, +0.10 eV at −2 and +0.21 eV at −3. DD-RSH-CAM wasn't run in that cell, and its energies at those charges are given the same changes. A still larger cell might move a level by up to as much again, either way. Any other charge takes the change of the nearest one that was repeated without a trapped carrier. Where its own hole is spread and not trapped, that state takes the change of the one without it.", "As the Fermi level rises through the gap, the defect's charge seems to go from +1 to 0, then −2, then −3. (+1/0) lies 1.83 eV above the valence-band top and 3.81 eV below the conduction-band bottom. (0/−2) isn't settled, and came out 2.24 eV above the valence-band top and 3.41 eV below the conduction-band bottom. It takes more than one electron at once (negative U), and there the charge −1 lies 0.47 eV higher. (−2/−3) lies 2.41 eV above the valence-band top and 3.23 eV below the conduction-band bottom.", "Counting from the valence-band top, the study from r²SCAN's energies, in HSE06's gap of 4.7 eV, has (+1/0) at 1.27 eV; (0/−2) at 1.40 eV; (−2/−3) at 1.46 eV. That puts (+1/0) 3.47 eV, (0/−2) 3.34 eV and (−2/−3) 3.28 eV below HSE06's conduction-band bottom. That study's energy at a charge of −2 isn't plain r²SCAN's, whose self-interaction tends to spread a carrier. The trapped hole's energy is taken from its orbital, as calculated in the same structure without that carrier. Not all of that study's levels are settled.", "At a charge of −3, it has 6 O at 1.96 to 2.23 Å, where Ta had 6 O at 1.82 to 2.14 Å. At a charge of −2, with one unpaired electron and 85% of the atoms' spin on one O, it has 6 O at 1.99 to 2.20 Å, where Ta had 6 O at 1.82 to 2.14 Å. At a charge of 0, with one unpaired electron and 95% of the atoms' spin on two O, it has 6 O at 1.98 to 2.12 Å, where Ta had 6 O at 1.82 to 2.14 Å, and lies 0.4 Å off the site, and one O atom has moved 1.4 Å off its site, and two O have formed a bond of 1.32 Å. At a charge of +1, it has 6 O at 1.99 to 2.42 Å, where Ta had 6 O at 1.82 to 2.14 Å, and lies 0.3 Å off the site, and one O atom has moved 1.9 Å off its site, and two O have formed a bond of 1.39 Å.", "At a charge of −1 it can rearrange, but the best such structure that was found misses being stable by 0.47 eV where it comes nearest: it has 6 O at 1.93 to 2.22 Å, where Ta had 6 O at 1.82 to 2.14 Å, and one O atom has moved 0.7 Å off its site, and two O have formed a bond of 1.45 Å.", "The defect's own relaxation in DD-RSH-CAM gained 0.33 eV at +1, 0.06 eV at 0, 0.07 eV at −1, 0.06 eV at −2 and 0.04 eV at −3. With self-interaction taken out, the study in r²SCAN traps a hole 1.46 eV from the valence-band top, at a charge of −2. Methods can differ by half an eV or more on such a carrier, even on one structure.", "The following capture's numbers are only for information, and aren't settled, since one of its two states isn't counted as stable. At a charge of 0 the defect can capture an electron from the conduction-band bottom, which frees 2.94 eV. The atoms then move, by 12.7 amu^½ Å in mass-weighted distance, and give 2.22 eV to phonons, so the emission peaks at 0.72 eV. Of that relaxation, 0.37 eV is the correction for the cell's size, mostly for the ions' polarisation beyond it. The motion and its forces are only those within the cell. Any error in DD-RSH-CAM's gap passes into these energies. So this capture's relaxation probably includes a step from one well to another, which one pair of parabolas doesn't describe, and no phonon energy, Huang–Rhys factor, barrier or width is given. This capture is at the level (0/−1), 2.70 eV above the valence-band top and 2.94 eV below the conduction-band bottom. That isn't among the levels above, since the state at a charge of −1 misses being stable by 0.47 eV where it comes nearest. In that state, it has 6 O at 1.93 to 2.22 Å, where Ta had 6 O at 1.82 to 2.14 Å, and one O atom has moved 0.7 Å off its site, and two O have formed a bond of 1.45 Å.", "The search can miss holes that are trapped on separate anions, and the hybrid was given a further start for them only where its notes say so, on one choice of atoms. So a state with several holes may lie lower than any here, by some tenths of an eV or more, which would move or add levels on the valence band's side."]}, "run_times": ["HSE06 single point, with a search for lower states, in our DFT code, 2 runs (70 atoms): 176 to 562 s each on 8 vCPUs (AMD EPYC).", "HSE06 relaxation, with a search for lower states, in our DFT code, 8 runs (70 atoms): 305 to 3,507 s each on 8 vCPUs (AMD EPYC, Intel Xeon).", "HSE06 band edges of the host in our DFT code (14 atoms): 24 s on 16 vCPUs (AMD EPYC).", "HSE06 relaxation of the host's own cell in our DFT code (14 atoms): 191 s on 8 vCPUs (Intel Xeon).", "HSE06 band edges of the host in our DFT code (14 atoms): 157 s on 8 vCPUs (Intel Xeon).", "DD-RSH-CAM single point, with a search for lower states, in our DFT code, 2 runs (70 atoms): 261 to 770 s each on 8 vCPUs (AMD EPYC).", "DD-RSH-CAM relaxation, with a search for lower states, in our DFT code, 8 runs (70 atoms): 640 to 7,004 s each on 8 vCPUs (AMD EPYC, Intel Xeon).", "DD-RSH-CAM band edges of the host in our DFT code (14 atoms): 86 s on 16 vCPUs (AMD EPYC).", "DD-RSH-CAM relaxation of the host's own cell in our DFT code (14 atoms): 487 s on 8 vCPUs (Intel Xeon).", "DD-RSH-CAM band edges of the host in our DFT code (14 atoms): 159 s on 8 vCPUs (AMD EPYC).", "HSE06 single point of a reference in our DFT code, 2 runs (1 to 2 atoms): 24 to 27 s each on 8 vCPUs (AMD EPYC).", "r²SCAN single point, with a search for lower states, in our DFT code, 5 runs (70 atoms): 51 to 456 s each on 8 vCPUs (AMD EPYC, Intel Xeon).", "r²SCAN single point of a reference in our DFT code, 2 runs (1 to 2 atoms): 4 s each on 8 vCPUs (AMD EPYC).", "G₀W₀ of the host in our DFT code (14 atoms): 18 s on 16 vCPUs (AMD EPYC).", "G₀W₀ of a doped supercell in our DFT code (70 atoms): 134 s on 16 vCPUs (Intel Xeon)."]}